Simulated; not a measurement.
{"formula": "Ta5VRu6", "space_group": "Immm", "property": "magnetic moments under pressure", "method": {"name": "r²SCAN, from cells of slightly less and more volume with the shape and atoms relaxed, at 0 K", "program": "dft", "known_error": "In our tests of r²SCAN on three strongly magnetic metals, the net moment's fall with pressure was within 12% of the measured one in two of them, but three times too small in YFe₂, and in 29 crystals whose d ln m/d ln V was 1 or more, another meta-GGA found no magnetic order in half, and typically differed by a factor of two in the rest."}, "notes": ["The values leave out spin–orbit coupling.", "The remaining notes are on the crystal's structure and ground state.", "r²SCAN can give a metal moments that are too large, or that the real one lacks, and can choose the wrong order."], "structure": {"cell": {"a": 4.302, "b": 6.821, "c": 12.652}, "sites": [["Ta", "2a", 0, 0, 0], ["Ta", "4i", 0, 0, 0.3575], ["Ta", "4j", 0.5, 0, 0.1807], ["V", "2d", 0.5, 0, 0.5], ["Ru", "4h", 0, 0.2805, 0.5], ["Ru", "8l", 0, 0.2329, 0.1668]], "relaxed_in": "r²SCAN", "starting_structure": "a calculated one from the Alexandria database"}, "values": {"log_moment_slope_with_log_volume": 5.42, "hydrostatic_bulk_modulus_GPa": 255}, "ground_state": {"method": "r²SCAN", "program": "dft", "energy_above_hull_meV_per_atom": 28, "magnetic_order": "antiferromagnetic"}, "notes_on_the_results": {"notes": ["With 2% less and more volume (steps of 0.02 in ln V), and the shape and atoms relaxed, in the same magnetic order, the pressure changes by +5.29 and −4.89 GPa, which is a bulk modulus of 255 GPa. Each 1% of volume changes a by 0.38%, b by 0.32% and c by 0.30%.", "The integral of the spin density's size, which is 0.16 μB per atom, changes by −12.33% when squeezed and by +9.35% when stretched, so d ln m/d ln V is 5.42."]}, "run_times": {"this_property": ["r²SCAN relaxation in a fixed cell, 9 runs (24 atoms, 240 k-points, spin-polarised): from 3.2 min (3 steps) to 7.7 min (4 steps) on 16 vCPUs (Intel Xeon), summing to 44 min."]}}